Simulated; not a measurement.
{"formula": "NaScSn2Cl8", "space_group": "P2/m", "property": "band gap", "method": {"name": "HSE06, without phonons or spin–orbit coupling, but for the values that name the coupling", "program": "dft", "known_error": "In our tests on 31 oxides and halides of Zn, Cd, Ga, In, Ge, Sn or Sb, HSE06's gap was nearly always narrower than the measured one, by 0.55 eV on average."}, "notes": ["The change that spin–orbit coupling makes to the gap is from HSE06 made self-consistent with it.", "Coordinates of k are in the reciprocal axes of the conventional cell."], "structure": {"cell": {"a": 6.247, "b": 7.88, "c": 6.639, "beta": 92.18}, "sites": [["Na", "1a", 0, 0, 0], ["Sc", "1b", 0, 0.5, 0], ["Sn", "2l", 0.5, 0.2561, 0.5], ["Cl", "2m", 0.2687, 0, 0.648], ["Cl", "2n", 0.2008, 0.5, 0.6884], ["Cl", "4o", 0.2391, 0.2687, 0.1402]], "relaxed_in": "r²SCAN+rVV10", "starting_structure": "a calculated one from the Alexandria database"}, "values": {"band_gap_eV": 3.51, "gap_type": "indirect", "valence_top_at": "zone-boundary point k = (0.5, 0, 0)", "conduction_bottom_at": "zone-boundary point k = (0.5, 0.5, 0)", "least_direct_gap_eV": 3.57, "least_direct_gap_at": "zone-boundary point k = (0.5, 0, 0)", "band_gap_with_spin_orbit_eV": 3.48, "least_direct_gap_with_spin_orbit_eV": 3.53}, "ground_state": {"method": "r²SCAN+rVV10", "program": "dft", "energy_above_hull_meV_per_atom": 47, "band_gap_eV": 2.71, "band_gap_with_spin_orbit_eV": 2.69, "magnetic_order": "none"}, "run_times": {"this_property": ["HSE06 single point with band energies, 2 runs (12 atoms): 17 s (36 k-points, bands at 7 k-points) and 17 s (16 k-points, bands at 2 k-points) on 16 vCPUs (Intel Xeon).", "HSE06+SOC single point with band energies (12 atoms, 16 k-points, bands at 2 k-points): 96 s on 16 vCPUs (Intel Xeon).", "Together these used 35 vCPU-minutes."]}}